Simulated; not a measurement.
{"formula": "NbV2Mo3", "space_group": "P4/mmm", "property": "electric field gradients and quadrupole couplings", "method": {"name": "r²SCAN", "program": "dft", "known_error": "In our tests on 74 crystals, 83 quadrupole couplings of various elements lay typically 10% from the measured ones, and within 25% four times in five, though small ones can be far off."}, "caution": "Some of these results are doubtful; see the notes after them.", "values": {"sites": null}, "structure": {"cell": {"a": 3.114, "c": 9.342}, "sites": [["Nb", "1a", 0, 0, 0], ["V", "2g", 0, 0, 0.3372], ["Mo", "1d", 0.5, 0.5, 0.5], ["Mo", "2h", 0.5, 0.5, 0.1767]], "relaxed_in": "r²SCAN", "starting_structure": "a calculated one from the Alexandria database"}, "ground_state": {"method": "r²SCAN", "program": "dft", "energy_above_hull_meV_per_atom": 28, "magnetic_order": "none"}, "notes_on_the_results": {"notes": ["The gradients are for atoms at rest. Vzz is the tensor's principal value of largest size, in 10²¹ V/m², and η its asymmetry. C_Q is the size of eQVzz/h, for ⁹³Nb, which has spin 9/2 and Q = −320 mb (Stone, IAEA, INDC(NDS)-0833, 2021). A site's number counts its element's sites in the structure's order. None is given as a value, since a gradient at Nb didn't settle.", "The gradient at Nb didn't settle, since its Vzz of about −0.26 changes by 0.08 on a coarser mesh of k-points.", "Vzz at other sites: V −0.38, Mo1 −1.36, Mo2 +1.46.", "At another element's site that isn't called unsure, a coarser mesh of k-points may change the gradient by up to a quarter, or by 0.04 × 10²¹ V/m² where it is small."]}, "run_times": {"this_property": ["r²SCAN single point with electric field gradients (6 atoms, 4,056 k-points): 12 s on 16 vCPUs (AMD EPYC).", "r²SCAN single point with electric field gradients (6 atoms, 2,000 k-points): 19 s on 4 vCPUs (AMD EPYC).", "Together these used 4.5 vCPU-minutes."]}}